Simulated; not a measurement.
{"formula": "SbSCl9", "space_group": "R-3m", "property": "refractive index and optical absorption", "method": {"name": "r²SCAN+rVV10 by independent particles, moved to HSE06's gap, without excitons, local fields, phonons or spin–orbit coupling", "program": "dft", "known_error": "In our tests on three crystals of molecules or rare-gas atoms the refractive index was 6 to 9% too high, partly because their relaxed cells are denser than the measured ones."}, "notes": ["If p, d or f levels of Sb form a band edge, spin–orbit coupling mixes them, which can brighten a weak or forbidden transition, though not one that parity forbids.", "The onsets rest on HSE06's gap, which is too narrow in such crystals, and leave out excitons, which lower a real edge and so take back much of that error, or reverse it. In our two tests, that gap lay 0.3 and 0.4 eV above the measured edge of absorption.", "The remaining notes are on the crystal's structure and ground state.", "In a crystal of molecules, the gap in r²SCAN+rVV10 was typically 35 to 45% narrower than by G₀W₀ in our tests."], "values": {"refractive_index_at_long_wavelengths": 1.93, "electronic_permittivity": 3.73, "refractive_index_at_589_nm": 2.0, "refractive_index_at_589_nm_by_polarisation": {"across c": 2.02, "along c": 1.95}, "birefringence_at_long_wavelengths": 0.072, "birefringence_at_589_nm": 0.079, "abbe_number": 17, "onset_of_direct_absorption_at_1_per_μm_eV": 3.2, "onset_above_band_gap_eV": 0.16, "onset_of_direct_absorption_at_10_per_μm_eV": 3.96, "direct_absorption_at_589_nm_per_μm": 0, "efficiency_of_an_ideal_solar_cell_0.5_μm_thick_by_direct_absorption_percent": 2.2}, "structure": {"cell": {"a": 10.504, "c": 18.16}, "sites": [["Sb", "3a", 0, 0, 0], ["Sb", "3b", 0, 0, 0.5], ["S", "6c", 0, 0, 0.2075], ["Cl", "18h", 0.0994, 0.9006, 0.746], ["Cl", "18h", 0.108, 0.892, 0.0754], ["Cl", "18h", 0.1074, 0.8926, 0.4242]], "relaxed_in": "r²SCAN+rVV10", "starting_structure": "a calculated one from the Materials Project"}, "ground_state": {"method": "r²SCAN+rVV10", "program": "dft", "energy_above_hull_meV_per_atom": 0, "magnetic_order": "none"}, "notes_on_the_results": {"notes": ["Every transition is moved up by 0.92 eV, which makes the least direct gap 3.04 eV, as in HSE06. That is also its band gap.", "The transition across r²SCAN+rVV10's least direct gap, at Γ, is forbidden or nearly so: its Kane energy 2|p|²/m is under 0.01 eV. The first transition at that point whose mean Kane energy is 1 eV or more lies 2.35 eV higher.", "The polarisations' onsets lie close together: their spread, from where one reaches 1 per μm to where all do, is 0.05 eV.", "Up to 10 eV, the mean ε₂, smoothed by 0.1 eV, has peaks of 2.8 at 5.2 eV, 6.5 at 7.6 eV and 5.7 at 9.3 eV.", "Sunlight (AM1.5G) offers 1.6 mA/cm² above the band gap of 3.04 eV, of which a film 500 nm thick on a mirror, with no reflection at its front, absorbs 0.9. With only the radiative loss of a perfect absorber with that gap, a film's efficiency would be 2.2%."]}, "run_times": {"this_property": ["HSE06 single point with band energies (22 atoms, 3×3×3 k-mesh, bands at 5 k-points): 47 s on 16 vCPUs (AMD EPYC).", "r²SCAN+rVV10 single point with independent-particle optics (22 atoms, 32 k-points, 188 bands, k·p interpolation between the k-points): 63 s on 4 vCPUs (AMD EPYC).", "r²SCAN+rVV10 single point with independent-particle optics (22 atoms, 32 k-points, 1 k-point for the optics, 39 empty bands): 41 s on 4 vCPUs (AMD EPYC).", "Together these used 19 vCPU-minutes."]}}